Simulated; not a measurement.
{"title": "Ligand exchange on a hydrogen-ended face, on Si(100)-(2×1), with one H on each dimer atom: SiMe₂(OMe)₂ binds at Si–H and loses OMe as MeOH", "sort": "ligand exchange on a hydrogen-ended face", "process": "Steps of this sort occur in a precursor's half-cycle of atomic layer deposition. These molecules and this surface are one of many combinations that were calculated for comparison, and need not be a working process.", "equation": "Si–H* + SiMe₂(OMe)₂ → Si–SiMe₂(OMe)* + MeOH", "notation": "A star marks what is bound to the surface. Me is methyl and OMe is methoxo.", "surface": "Si(100)-(2×1), with one H on each dimer atom", "molecules": ["SiMe₂(OMe)₂, dimethoxydimethylsilane", "MeOH, methanol"], "series": [{"series": "on several surfaces: SiMe₂(OMe)₂ binds at X–H and loses OMe as MeOH", "what_changes": "the surface", "here": "Si(100)-(2×1), with one H on each dimer atom"}, {"series": "on Si(100)-(2×1), with one H on each dimer atom: SiMe₂L₂ binds at Si–H and loses L as HL", "what_changes": "the ligand L", "here": "OMe"}, {"series": "on Si(100)-(2×1), with one H on each dimer atom: a precursor of Si binds at Si–H and loses OMe as MeOH", "what_changes": "the rest of the precursor", "here": "SiMe₂(OMe)₂"}], "method": {"slab": "The slab was cut from the bulk crystal, with 7 atomic layers and an H-capped back. The lowest 2 layers and their H are held. The cell has r²SCAN+rVV10's own lattice constants. This is the flat monohydride, whereas a wafer that was last cleaned in HF is rougher and richer in H. For this record DFT relaxed all but the 32 held atoms of the slab's 80 (Si₅₆H₂₄), in a periodic cell of 10.87 by 10.87 Å at 90° (1.18 nm²) that is 30 Å high. Any DFT that went into making the slab beforehand, as for its lattice constants, was done in our DFT code, another plane-wave PAW code.", "dft": "Plane-wave PAW DFT in VASP 6.6.1, with a cutoff of 500 eV, a 2×2 mesh of k-points shifted from Γ by 0.5 and 0.5 of a step, Gaussian smearing of 0.01 eV and a dipole correction. Each gas is one molecule in a box, at the same cutoff. The PAW datasets are VASP's C_GW_new, H_GW, O_GW_new and Si, whose projectors are applied in real space on slabs. Structures were converged on r²SCAN+rVV10's own forces, to 0.03 eV/Å unless a doubt says otherwise, by our optimiser, in which a learned potential only chooses the next point. Each energy is then a single point from a fresh start, with its total moment held at a whole number. Where a closed shell on a slab had orbitals that polarise easily, or a narrow gap, a start with opposed moments was tried too, and a triplet if that won, if the gap was narrow or, in r²SCAN+rVV10, if one atom had filled and empty levels close together. A molecule with a small gap was tried at other total moments. Other methods began from r²SCAN+rVV10's moments, and on a slab kept an open shell's total. The lowest state is given, and that search can miss a lower one. The values in HSE06-D3(BJ), rev-vdW-DF2 and RPBE are such single points on r²SCAN+rVV10's structures, and not those methods' own minima or saddles. RPBE has no dispersion term, so can put a state that dispersion binds, as it does a large adsorbed molecule, far too high. Short launches in RPBE start each run, seed its spins, and print the charges of r²SCAN+rVV10's orbitals, which they then hold still. Their energies and forces, of which VASP can warn, aren't used.", "search": "Paths were searched with the potential PET-MAD (PET-MAD-S 1.6, learned from r²SCAN without spin), with D3(BJ) added. From 2 choices of reacting atoms it relaxed 224 poses with the bonds half made, tried to climb from 32 of them to saddles, and drove the bonds from 20 other starts, and found 20 paths, repeats included. A second learned potential made 173 further searches for saddles and relaxed 200 poses of the adsorbed gas. 5 of the lowest paths were then tried in DFT. The record gives one that runs downhill from the gas if there is one, and otherwise the lowest, preferring those without side reactions. Each saddle has a negative curvature in DFT, and was followed down on both sides. A lower path, or another reaction altogether, may exist. Any barrier between the gas and the path's start wasn't searched for in DFT.", "clusters": "A value “on a cluster” is the slab's in HSE06-D3(BJ), plus the named method's less HSE06-D3(BJ)'s on C4H22O2Si5, which is cut from each structure around the reacting atoms, with H on its 8 cut bonds. A gas is its own cluster. Those runs are PySCF's, all-electron and scalar-relativistic (X2C), with density fitting and no counterpoise correction. The functionals are in x2c-TZVPPall with added diffuse functions, and the VV10 and rVV10 terms are evaluated on densities that were converged without them. CCSD(T) is on restricted Hartree–Fock orbitals in x2c-TZVPPall, with a frozen core, and without the empty natural orbitals that MP2 and HSE06 hardly fill. MP2 adds those orbitals and the step to x2c-QZVPPall with diffuse functions, without extrapolating. Whatever the cluster leaves out, such as most of a molecule's binding by dispersion, stays the hybrid's. As a test of the cut, the change from r²SCAN+rVV10 to HSE06-D3(BJ) in the barrier differs by 0.03 eV between cluster and slab, or 2% of that value. In six other cases, ωB97M-V's values on a cluster lay a mean 0.07 eV (6%) from its values on the whole slab in our DFT code, mostly binding more, and 0.19 eV (25%) for one adsorption.", "zero_point_terms": "They are harmonic, from the vibrations of 11 atoms at and around the reacting bonds, with all the others held. Each is for r²SCAN+rVV10's own states, and needn't suit a method whose value is between others. None is given for a value whose free molecule isn't wholly among those atoms. DFT's are from central differences of 0.03 Å, which soften the turning of an X–H, so that a free H₂'s or HF's reads up to about 200i cm⁻¹. "}, "known_errors": ["This sort of step hasn't been checked against measurements. Where 17 of our saddles' energies from the gas were set against experiments, mostly for small molecules on silicon and metals, r²SCAN+rVV10 was off by 0.38 eV on average (70% of their mean size), and too low in 16. On the same structures the error was 0.30 eV (55%) in rev-vdW-DF2, 0.28 eV (51%) in RPBE. These checks, and any counts of repeated searches, are from calculations in our DFT code, another code. On our DFT code's structures for 81 cases, VASP's barriers and energies differed from that code's by a mean 0.016 eV in r²SCAN+rVV10 (1.4% of their mean size), by 0.009 eV or less in HSE06-D3(BJ) and RPBE (under 1%), and by 0.031 eV in rev-vdW-DF2 (3%). In the 38 quickest of 64 cases that were repeated whole, r²SCAN+rVV10's values differed by a median 0.013 eV (1%). But three of those searches ended with another path or site, and had values up to fourfold, or 1.5 eV, apart.", "In 97 random steps of this kind, searched with one potential, a second search with twice the tries found a path more than 0.1 eV lower, or one with no barrier, in 16, where barriers averaged 0.9 eV. Three slower ones hadn't ended, and neither search can find a mechanism that wasn't among its routes.", "In our DFT code, a finer k-mesh moved barriers and reaction energies by under 0.01 eV on average (under 1%), and by 0.17 eV at most.", "Energies are electronic ones, extrapolated to no smearing, with no zero-point, thermal or entropy terms and no spin–orbit coupling. They hold for this slab and coverage, and the slab's size wasn't varied for this case."], "reacting_bonds": {"site_and_mechanism": "at a SiH bonded to three Si, with that group's own hydrogen", "bonds_to_form": ["H79–O96", "Si81–Si55"], "bonds_to_break": ["Si55–H79", "Si81–O96"]}, "outcome": "One saddle was found on the path.", "values": [{"quantity": "barrier", "definition": "The energy of the saddle less that of the path's start.", "eV": {"r²SCAN+rVV10": 1.89, "CCSD(T) on a cluster": 2.04, "HSE06-D3(BJ)": 1.78, "rev-vdW-DF2": 1.76, "RPBE": 2.18, "ωB97M-V on a cluster": 1.99}, "agreement": "The slab's 3 methods with dispersion span 0.13 eV, or 7% of r²SCAN+rVV10's value.", "zero_point_term_to_add_eV": {"r²SCAN+rVV10": 0.05}}, {"quantity": "saddle's energy from the gas", "definition": "The energy of the saddle less that of the reactants apart. It's negative where the saddle lies below the gas's level.", "eV": {"r²SCAN+rVV10": 1.55, "CCSD(T) on a cluster": 1.63, "HSE06-D3(BJ)": 1.33, "rev-vdW-DF2": 1.39, "RPBE": 2.46, "ωB97M-V on a cluster": 1.57}, "agreement": "The slab's 3 methods with dispersion agree on the sign, and span 0.22 eV, or 14% of r²SCAN+rVV10's value. RPBE, without dispersion, has the same sign as r²SCAN+rVV10."}, {"quantity": "reverse barrier", "definition": "The energy of the saddle less that of the path's end.", "eV": {"r²SCAN+rVV10": 1.05, "CCSD(T) on a cluster": 1.16, "HSE06-D3(BJ)": 1.08, "rev-vdW-DF2": 1.0, "RPBE": 1.0, "ωB97M-V on a cluster": 1.08}, "agreement": "The slab's 3 methods with dispersion span 0.08 eV, or 8% of r²SCAN+rVV10's value.", "zero_point_term_to_add_eV": {"r²SCAN+rVV10": -0.02}}, {"quantity": "largest rise", "definition": "Each method's own largest rise from one state to a later one, between the reactants and the products, among the states that it calculated. In r²SCAN+rVV10 it's from the path's start to the saddle.", "eV": {"r²SCAN+rVV10": 1.89, "CCSD(T) on a cluster": 2.04, "HSE06-D3(BJ)": 1.78, "rev-vdW-DF2": 1.76, "RPBE": 2.46, "ωB97M-V on a cluster": 1.99}, "agreement": "The slab's 3 methods with dispersion span 0.13 eV, or 7% of r²SCAN+rVV10's value.", "zero_point_term_to_add_eV": {"r²SCAN+rVV10": 0.05}}, {"quantity": "adsorption energy", "definition": "The energy of the path's start less that of the reactants apart. It's negative where the gas binds, before it reacts. Only places near the reacting sites were searched.", "eV": {"r²SCAN+rVV10": -0.34, "CCSD(T) on a cluster": -0.41, "HSE06-D3(BJ)": -0.45, "rev-vdW-DF2": -0.37, "RPBE": 0.28, "ωB97M-V on a cluster": -0.41}, "agreement": "The slab's 3 methods with dispersion agree on the sign, and span 0.11 eV, or 32% of r²SCAN+rVV10's value. RPBE, without dispersion, has the opposite sign to r²SCAN+rVV10."}, {"quantity": "reaction energy", "definition": "The energy of the products apart less that of the reactants apart. It's negative where the step releases energy. The surface after was relaxed from this path's end, and may not be in its lowest form.", "eV": {"r²SCAN+rVV10": 0.82, "CCSD(T) on a cluster": 0.76, "HSE06-D3(BJ)": 0.52, "rev-vdW-DF2": 0.68, "RPBE": 1.14, "ωB97M-V on a cluster": 0.79}, "agreement": "The slab's 3 methods with dispersion agree on the sign, and span 0.30 eV, or 37% of r²SCAN+rVV10's value. RPBE, without dispersion, has the same sign as r²SCAN+rVV10."}, {"quantity": "reaction energy to the lowest product found", "definition": "The same equation's energy, to the lowest product of a separate search over sites and conformers, which a learned potential proposed and DFT relaxed. No path to that product was calculated. This case's series take this value. Its route or site, before it relaxed: at a SiH bonded to three Si, with that group's own hydrogen. In it Si55 is bonded to Si42, Si47, Si81 and Si54; Si81 is bonded to O91, C82, C86 and Si55.", "eV": {"r²SCAN+rVV10": 0.74, "HSE06-D3(BJ)": 0.45, "rev-vdW-DF2": 0.6, "RPBE": 1.15}, "agreement": "The slab's 3 methods with dispersion agree on the sign, and span 0.29 eV, or 39% of r²SCAN+rVV10's value. RPBE, without dispersion, has the same sign as r²SCAN+rVV10."}, {"quantity": "reaction energy before anything leaves", "definition": "The energy of the path's end less that of the reactants apart.", "eV": {"r²SCAN+rVV10": 0.5, "CCSD(T) on a cluster": 0.47, "HSE06-D3(BJ)": 0.25, "rev-vdW-DF2": 0.39, "RPBE": 1.46, "ωB97M-V on a cluster": 0.49}, "agreement": "The slab's 3 methods with dispersion agree on the sign, and span 0.25 eV, or 50% of r²SCAN+rVV10's value. RPBE, without dispersion, has the same sign as r²SCAN+rVV10."}, {"quantity": "desorption energy of what leaves", "definition": "The energy of the products apart less that of the path's end. It includes the surface's relaxation afterwards, and no barrier to it was searched for.", "eV": {"r²SCAN+rVV10": 0.32, "CCSD(T) on a cluster": 0.29, "HSE06-D3(BJ)": 0.27, "rev-vdW-DF2": 0.29, "RPBE": -0.32, "ωB97M-V on a cluster": 0.3}, "agreement": "The slab's 3 methods with dispersion agree on the sign, and span 0.05 eV, or 16% of r²SCAN+rVV10's value. RPBE, without dispersion, has the opposite sign to r²SCAN+rVV10."}], "notes": ["No rate is given, since the barrier or the vibrations that were calculated don't support one.", "HSE06-D3(BJ)'s exact exchange is on VASP's coarser grid (PRECFOCK = Fast). "], "states": {"about": "All of these are r²SCAN+rVV10's, unless a key names another method. An atom's number is its place in the cell, and a bonded neighbour is any atom within about 1.3 times the sum of the covalent radii, which at a saddle can be a mere contact. Energies count from the surface before the step, with any arriving gas far away. An imaginary wavenumber is from DFT's curvature along a direction that the optimiser's model gave, so its size is roughly a lower limit. Stiff vibrations are the harmonic ones above 1300 cm⁻¹, of the atoms around the reacting bonds alone. A slab's gap and edges are those of the whole thin slab at its k-points, surface states and underside included, so they aren't the material's own. Those points omit Γ, so they can overstate even the slab's gap, and serve only to compare states. Where a molecule has no bound empty level, its LUMO is a state of its box. The dipole is the whole cell's, and is positive where its positive end is on top. Bader's charges are left out where their basins were doubtful, and on a slab with covalent bonds between like atoms, where their signs can mislead. Hirshfeld's are on another scale, and are usually several times smaller. ", "in_order": [{"state": "the surface before the step", "is": "a minimum", "lengths_Å": {"Si55–H79": 1.49}, "stiff_vibrations_per_cm": [2156], "bonded_neighbours_Å": {"Si55": "H79 1.49, Si47 2.35, Si42 2.36, Si54 2.41", "H79": "Si55 1.49"}, "hirshfeld_charges_e": {"Si55": 0.07, "H79": -0.07}, "gap_eV": {"r²SCAN+rVV10": 1.69, "HSE06-D3(BJ)": 2.12}, "band_edges_from_the_vacuum_eV": {"r²SCAN+rVV10": {"highest_filled": -5.26, "lowest_empty": -3.56}, "HSE06-D3(BJ)": {"highest_filled": -5.5, "lowest_empty": -3.38}}, "dipole_e_Å": 0.04}, {"state": "the arriving gas", "is": "a molecule of SiC₄H₁₂O₂", "lengths_Å": {"Si81–O96": 1.65}, "bonded_neighbours_Å": {"Si81": "O91 1.65, O96 1.65, C86 1.85, C82 1.85", "O96": "C95 1.42, Si81 1.65"}, "hirshfeld_charges_e": {"Si81": 0.48, "O96": -0.24}, "homo_lumo_gap_eV": {"r²SCAN+rVV10": 6.46, "HSE06-D3(BJ)": 6.97}}, {"state": "the path's start", "is": "a minimum", "energy_eV": -0.34, "lengths_Å": {"H79–O96": 2.43, "Si81–Si55": 4.38, "Si55–H79": 1.49, "Si81–O96": 1.65}, "stiff_vibrations_per_cm": [2205], "bonded_neighbours_Å": {"Si55": "H79 1.49, Si42 2.35, Si47 2.35, Si54 2.40", "H79": "Si55 1.49", "Si81": "O91 1.65, O96 1.65, C86 1.85, C82 1.86", "O96": "C95 1.42, Si81 1.65"}, "hirshfeld_charges_e": {"Si55": 0.07, "H79": -0.06, "Si81": 0.47, "O96": -0.23}, "gap_eV": {"r²SCAN+rVV10": 1.69, "HSE06-D3(BJ)": 2.12}, "dipole_e_Å": 0.09}, {"state": "the saddle", "is": "a saddle", "energy_eV": 1.55, "lengths_Å": {"H79–O96": 0.98, "Si81–Si55": 2.82, "Si55–H79": 2.35, "Si81–O96": 1.9}, "angles_deg": {"Si55–H79–O96": 121, "Si81–O96–H79": 108, "H79–Si55–Si81": 54, "O96–Si81–Si55": 76}, "stiff_vibrations_per_cm": [3350], "bonded_neighbours_Å": {"Si55": "Si47 2.37, Si42 2.40, Si54 2.42, Si81 2.82", "H79": "O96 0.98", "Si81": "O91 1.69, O96 1.90, C82 1.86, C86 1.87, Si55 2.82", "O96": "H79 0.98, C95 1.46, Si81 1.90"}, "hirshfeld_charges_e": {"Si55": -0.05, "H79": 0.12, "Si81": 0.42, "O96": -0.09}, "gap_eV": {"r²SCAN+rVV10": 1.68, "HSE06-D3(BJ)": 2.11}, "dipole_e_Å": 0.49}, {"state": "the path's end", "is": "a minimum", "energy_eV": 0.5, "lengths_Å": {"H79–O96": 0.97, "Si81–Si55": 2.38, "Si55–H79": 4.26, "Si81–O96": 3.4}, "stiff_vibrations_per_cm": [1347, 3690], "bonded_neighbours_Å": {"Si55": "Si42 2.37, Si47 2.37, Si81 2.38, Si54 2.41", "H79": "O96 0.97", "Si81": "O91 1.65, C82 1.85, C86 1.87, Si55 2.38", "O96": "H79 0.97, C95 1.43"}, "hirshfeld_charges_e": {"Si55": 0.01, "H79": 0.1, "Si81": 0.36, "O96": -0.19}, "gap_eV": {"r²SCAN+rVV10": 1.69, "HSE06-D3(BJ)": 2.12}, "dipole_e_Å": 0.23}, {"state": "the surface after the step", "is": "a minimum", "lengths_Å": {"Si81–Si55": 2.37}, "bonded_neighbours_Å": {"Si55": "Si47 2.37, Si42 2.37, Si81 2.37, Si54 2.41", "Si81": "O91 1.65, C82 1.85, C86 1.87, Si55 2.37"}, "hirshfeld_charges_e": {"Si55": 0.0, "Si81": 0.35}, "gap_eV": {"r²SCAN+rVV10": 1.7, "HSE06-D3(BJ)": 2.13}, "band_edges_from_the_vacuum_eV": {"r²SCAN+rVV10": {"highest_filled": -5.01, "lowest_empty": -3.31}, "HSE06-D3(BJ)": {"highest_filled": -5.26, "lowest_empty": -3.14}}, "dipole_e_Å": 0.21}, {"state": "the leaving gas", "is": "a molecule of CH₄O", "lengths_Å": {"H79–O96": 0.96}, "stiff_vibrations_per_cm": [1353, 3798], "bonded_neighbours_Å": {"H79": "O96 0.96", "O96": "H79 0.96, C95 1.42"}, "hirshfeld_charges_e": {"H79": 0.16, "O96": -0.24}, "homo_lumo_gap_eV": {"r²SCAN+rVV10": 6.38, "HSE06-D3(BJ)": 7.05}}]}, "structures": {"about": "Positions in Å of the reacting groups and the atoms that hold them, with the vacuum along +z. The slab is periodic in its plane, so two bonded atoms may be printed a cell apart. The minima and saddles are r²SCAN+rVV10's.", "the path's start": "Si42 6.87 9.43 13.71; Si47 9.59 12.15 13.72; Si54 10.37 8.66 14.93; Si55 8.67 10.35 14.92; H79 8.28 10.71 16.31; Si81 8.00 11.99 18.93; C82 8.00 13.49 17.85; H83 8.80 14.18 18.14; H84 8.16 13.24 16.79; H85 7.06 14.04 17.93; C86 9.65 11.16 19.07; H87 10.06 10.92 18.08; H88 9.57 10.22 19.63; H89 10.38 11.79 19.59; C90 7.37 11.66 21.51; O91 7.48 12.53 20.39; H92 6.91 12.22 22.33; H93 8.35 11.30 21.84; H94 6.73 10.80 21.29; C95 5.74 11.07 17.76; O96 6.99 10.81 18.37; H97 5.11 10.19 17.88; H98 5.86 11.27 16.69; H99 5.22 11.93 18.22", "the saddle": "Si42 6.93 9.47 13.75; Si47 9.57 12.11 13.74; Si54 10.33 8.68 14.93; Si55 8.65 10.42 15.12; H79 6.73 10.08 16.43; Si81 8.26 11.38 17.74; C82 8.11 13.16 17.24; H83 8.87 13.72 17.79; H84 8.23 13.37 16.18; H85 7.13 13.54 17.56; C86 9.94 10.65 18.11; H87 10.65 10.88 17.31; H88 9.91 9.56 18.20; H89 10.32 11.06 19.06; C90 7.67 10.50 20.26; O91 7.65 11.55 19.31; H92 7.18 10.85 21.17; H93 8.69 10.19 20.51; H94 7.12 9.61 19.90; C95 5.33 10.73 17.78; O96 6.68 10.38 17.37; H97 4.73 9.82 17.77; H98 4.92 11.47 17.09; H99 5.42 11.14 18.78", "the path's end": "Si42 6.89 9.45 13.80; Si47 9.58 12.12 13.73; Si54 10.38 8.64 14.90; Si55 8.69 10.36 15.05; H79 4.59 10.97 16.03; Si81 8.63 10.94 17.35; C82 7.87 12.61 17.63; H83 7.88 12.86 18.70; H84 8.44 13.38 17.10; H85 6.84 12.62 17.27; C86 10.38 10.89 18.00; H87 11.03 11.61 17.50; H88 10.84 9.90 17.89; H89 10.36 11.14 19.06; C90 8.04 8.46 18.23; O91 7.74 9.84 18.22; H92 7.23 7.93 18.72; H93 8.98 8.25 18.76; H94 8.13 8.06 17.21; C95 4.76 10.82 17.96; O96 5.31 10.75 16.64; H97 3.96 10.09 18.10; H98 4.38 11.82 18.18; H99 5.58 10.58 18.64"}, "run_times": ["search for the step's paths with the learned potential PET-MAD and D3(BJ) (99 atoms): 4,271 s on 16 vCPUs (AMD EPYC).", "first guesses at the step's saddles with the learned potential PET-MAD and D3(BJ) (99 atoms): 407 s on 16 vCPUs (AMD EPYC).", "searches for saddles and their ends with a learned potential, and not DFT, 3 runs (99 atoms): 44 to 271 s each on one shared H100.", "relaxations with a learned potential, and not DFT, 2 runs (93 to 99 atoms): 12 to 17 s each on one shared H100.", "checks of the proposed structures with the learned potential PET-MAD and D3(BJ), 2 runs (99 atoms): 40 to 113 s each on 8 vCPUs (AMD EPYC).", "search for the lowest product with the learned potential PET-MAD and D3(BJ) (99 atoms): 247 s on 16 vCPUs (Intel Xeon).", "single points of a molecule or a capped cluster in HSE06-D3(BJ), ωB97M-V, r²SCAN+rVV10, in a triple-zeta basis, in PySCF, 4 runs (6 to 27 atoms): 23 to 212 s each on 8 vCPUs (AMD EPYC, Intel Xeon).", "CCSD(T) of a molecule or a capped cluster in a triple-zeta basis, with MP2 in a quadruple-zeta one, in PySCF, 2 runs (6 to 14 atoms): 12 to 76 s each on 8 vCPUs (AMD EPYC).", "CCSD(T) of a molecule or a capped cluster in a triple-zeta basis, with MP2 in a quadruple-zeta one, in PySCF, 2 runs (19 to 27 atoms): 147 to 1,227 s each on 16 vCPUs (AMD EPYC).", "single points of a molecule or a capped cluster in HSE06-D3(BJ), ωB97M-V, r²SCAN+rVV10, in a triple-zeta basis, in PySCF, 3 runs (33 atoms): 233 to 288 s each on 16 vCPUs (AMD EPYC).", "CCSD(T) of a molecule or a capped cluster in a triple-zeta basis, with MP2 in a quadruple-zeta one, in PySCF, in which at least one calculation stopped for want of memory, 3 runs (33 atoms): 72 to 135 s each on 16 vCPUs (AMD EPYC).", "CCSD(T) of a molecule or a capped cluster in a triple-zeta basis, with MP2 in a quadruple-zeta one, in PySCF, 3 runs (33 atoms): 1,536 to 2,119 s each on 32 vCPUs (AMD EPYC, Intel Xeon)."]}